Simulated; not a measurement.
{"formula": "BaUNpS6", "space_group": "P-31c", "property": "refractive index and optical absorption", "method": {"name": "r²SCAN+rVV10 by independent particles, moved to HSE06's gap, without excitons, local fields, phonons or spin–orbit coupling", "program": "dft", "known_error": "We have no test on magnets, and in our tests on 54 other crystals with direct gaps over 1.2 eV, it missed the refractive index measured below the gap by 3% on average."}, "notes": ["Spin–orbit coupling, which is left out, splits a partly filled f shell, and may change the gap and this spectrum markedly.", "The onsets share the error of HSE06's gap. We have no test on such magnets, and in our tests on four magnetic dioxides of actinides HSE06 missed the measured gap by 0.3 eV on average.", "The remaining notes are on the crystal's structure and ground state.", "A partly filled 5f shell has several states in r²SCAN, and a calculation can end in one that is up to 0.1 eV per atom above the lowest, with another gap and another ranking of the magnetic orders.", "The ground state's moments on neptunium are the spins alone, without the orbital moments that spin–orbit coupling brings. The real moments on neptunium, and their order, may be quite different, or they may vanish.", "r²SCAN puts the filled 5f levels of neptunium too high and the empty ones too low, so the real gap may be much wider than r²SCAN's.", "The ground state's two gaps alone don't show whether spin–orbit coupling has inverted the bands.", "With spin–orbit coupling a gap in r²SCAN+rVV10 is usually too narrow, unless the bands are inverted, so it needn't be nearer the real one than the gap without.", "r²SCAN+rVV10 can choose the wrong magnetic order, or give one to a crystal that really has none."], "caution": "The crystal's structure or ground state is in some doubt; see the notes after the results.", "structure": {"cell": {"a": 6.942, "c": 12.665}, "sites": [["Ba", "2b", 0, 0, 0], ["U", "2c", "1/3", "2/3", 0.25], ["Np", "2d", "2/3", "1/3", 0.25], ["S", "12i", 0.013, 0.3891, 0.1346]], "relaxed_in": "r²SCAN+rVV10", "starting_structure": "a calculated one from the Alexandria database"}, "values": {"refractive_index_at_long_wavelengths": 2.48, "electronic_permittivity": 6.14, "refractive_index_at_589_nm": 2.87, "refractive_index_at_589_nm_by_polarisation": {"across c": 3.03, "along c": 2.51}, "birefringence_at_long_wavelengths": 0.261, "birefringence_at_589_nm": 0.516, "abbe_number": null, "onset_of_direct_absorption_at_1_per_μm_eV": 2.27, "onset_above_band_gap_eV": 0.09, "onset_of_direct_absorption_at_10_per_μm_eV": 2.37, "direct_absorption_at_589_nm_per_μm": 0, "efficiency_of_an_ideal_solar_cell_0.5_μm_thick_by_direct_absorption_percent": 16.4}, "ground_state": {"method": "r²SCAN+rVV10", "program": "dft", "energy_above_hull_meV_per_atom": 120, "magnetic_order": "antiferromagnetic"}, "notes_on_the_results": {"notes": ["Every transition is moved up by 1.21 eV, which makes the least direct gap 2.19 eV, as in HSE06. That is also its band gap, to within 0.02 eV.", "The transition across r²SCAN+rVV10's least direct gap, at Γ, is forbidden or nearly so: its Kane energy 2|p|²/m is under 0.01 eV. No transition at that point up to 3.0 eV higher has a mean Kane energy of 1 eV.", "The polarisations' onsets lie close together: their spread, from where one reaches 1 per μm to where all do, is 0.02 eV.", "Up to 9 eV, the mean ε₂, smoothed by 0.1 eV, has peaks of 4.2 at 2.6 eV, 5.9 at 3.7 eV, 5.7 at 5.8 eV and 5.5 at 7.0 eV.", "The mean index rises by 0.3328 from 656 to 486 nm, for an Abbe number of 5.6, which doesn't count, since the crystal absorbs at or near those wavelengths.", "Sunlight (AM1.5G) offers 10.9 mA/cm² above the band gap of 2.18 eV, of which a film 500 nm thick on a mirror, with no reflection at its front, absorbs 9.5. With only the radiative loss of a perfect absorber with that gap, a film's efficiency would be 16.4%. That is as uncertain as the absorption near the edge.", "The shift exceeds the gap that it corrects, so the strength of the absorption near the edge is uncertain. Where that absorption is strong, the index is uncertain too, even at long wavelengths. In a magnet one shift for all transitions is crude, and those within an ion's own shell, which colour many such crystals, are missing. With uranium and Np, spin–orbit coupling could lower the edge by anything from almost nothing to about 1.2 eV, and no value from this spectrum is corrected for that. If p, d or f levels of uranium and Np form a band edge, spin–orbit coupling mixes them, which can brighten a weak or forbidden transition, though not one that parity forbids. r²SCAN+rVV10 misplaces the f levels of uranium and Np, so the transitions from or to them are unreliable.", "The remaining notes are on the crystal's structure and ground state.", "Against the structure on which the magnetic orders were first compared, the lowest one's relaxation strains the crystal by up to 1.2%."]}, "run_times": {"this_property": ["HSE06 single point with band energies (18 atoms, 18 k-points, bands at 5 k-points, spin-polarised): 9.4 min on 16 vCPUs (AMD EPYC).", "PBEsol+U single point, 2 runs (18 atoms, 9 k-points, spin-polarised): 24 to 40 s each on 4 vCPUs (AMD EPYC).", "PBEsol+U search for the lowest filling of the orbitals (18 atoms, 9 k-points, spin-polarised, light settings): 4.4 min on 4 vCPUs (AMD EPYC).", "HSE06 single point with band energies, with its SCF unconverged, 2 runs (18 atoms, 18 k-points, bands at 5 k-points, spin-polarised): 86 s to 1.9 min each on 32 vCPUs (AMD EPYC).", "r²SCAN+rVV10 single point with independent-particle optics, 2 runs (18 atoms, 96 k-points, spin-polarised): 2.5 min (1 k-point for the optics, 87 empty bands) and 17 min (151 empty bands, k·p interpolation between the k-points) on 16 vCPUs (AMD EPYC).", "Together these used 9.8 vCPU-hours."]}}